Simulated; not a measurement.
{"formula": "NbIrGa", "space_group": "P-6m2", "property": "orbital make-up of the electronic states", "method": {"name": "r²SCAN, with Löwdin's projections of the states", "program": "our DFT code", "known_error": "In our tests on 61 crystals, our DFT code and VASP agreed within 0.05 eV on a centre and 1 point on a share nine times in ten, but another choice of orbitals often changes a share by 10 to 60% of itself, and typically moves a centre by 0.1 eV, or by 0.3 for an early metal's d and 0.7 for a metal's p."}, "notes": ["Our DFT code projects the states on free atoms' orbitals, made orthogonal by Löwdin's method, and our own script averages over energy, so counts and shares are approximate.", "A shell's centre is the mean energy of the middle 80% of its filled states, over all its element's atoms, and its marks are the means around their 10% and 90% points. Its count includes its share of the bonds, so a formally empty shell has one too.", "Energies are from the Fermi level, and states are counted down to −12 eV, or −17 for Nb 4d, Ga 4s and Ga 4p. A shell may have gaps between its marks, so its centre is a mean and needn't be a level. Weight in a distant band can pull a mark far out, and the centre too.", "Densities of states are of both spins, and are converged to about 5%, except beside narrow peaks and in dips. Those at the Fermi level are averaged over about 0.1 eV, so beside a steep edge they take in its tail.", "The rest of the states lies in shells that aren't named, such as most elements' outer s, or in no orbital, as between the atoms. Most metals' empty p shells aren't projected on, so their neighbours' counts and shares take in part of that weight.", "These states are calculated without spin–orbit coupling, which would split Ir 5d."], "structure": {"cell": {"a": 4.326, "c": 2.854}, "sites": [["Nb", "1a", 0, 0, 0], ["Ir", "1d", "1/3", "2/3", 0.5], ["Ga", "1f", "2/3", "1/3", 0.5]], "relaxed_in": "r²SCAN", "starting_structure": "a calculated one from the Alexandria database"}, "values": {"filled_shells": {"Nb 4d": {"electrons_per_atom": 4.2, "centre_eV": -2.61, "lower_mark_eV": -6.0, "upper_mark_eV": -0.6}, "Ir 5d": {"electrons_per_atom": 7.9, "centre_eV": -3.22, "lower_mark_eV": -5.1, "upper_mark_eV": -1.3}, "Ga 4s": {"electrons_per_atom": 1.1, "centre_eV": -7.26, "lower_mark_eV": -9.5, "upper_mark_eV": -2.0}, "Ga 4p": {"electrons_per_atom": 2.3, "centre_eV": -3.65, "lower_mark_eV": -7.2, "upper_mark_eV": -0.8}}, "states_at_the_fermi_level_per_eV_per_atom": 0.37, "mean_states_per_eV_per_atom_in_ranges_from_the_fermi_level": {"−1.5 to 0 eV": 0.73, "−0.3 to 0 eV": 0.41, "0 to 0.3 eV": 0.37, "0 to 1.5 eV": 0.43}, "shares_at_the_fermi_level_percent": {"Nb 4d": 55, "Ir 5d": 24, "Ga 4p": 15, "Ga 4s": 1, "the rest": 5}, "states_at_the_fermi_level_per_eV_per_atom_of_its_element": {"Nb 4d": 0.61, "Ir 5d": 0.27, "Ga 4s": 0.016, "Ga 4p": 0.16}}, "ground_state": {"method": "r²SCAN", "program": "our DFT code", "energy_above_hull_meV_per_atom": 16, "magnetic_order": "none"}, "notes_on_the_results": {"notes": ["Within 1.5 eV of the Fermi level the density of states, per eV and atom and averaged over about 0.1 eV, is highest (1.22) at the lower end of that range. Within 1.5 eV of the Fermi level it is lowest (0.31) at +0.75 eV.", "The remaining notes are on the crystal's structure and ground state.", "The crystal lies 16 meV per atom above another structure of this formula, one from OQMD in space group P-62m."]}, "run_times": {"this_property": ["Our DFT code, r²SCAN single point with density of states (3 atoms, 1,200 k-points, 7,452-point k-mesh for the density of states): 24 s on 4 vCPUs (AMD EPYC)."]}}